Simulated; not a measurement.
{"formula": "AgC3N2H6S", "space_group": "P-1", "property": "dielectric response", "method": {"name": "r²SCAN perturbation theory for the field, and r²SCAN+rVV10 finite displacements for the vibrations, at 0 K", "program": "dft", "known_error": "In our tests against measurements, in r²SCAN, electronic permittivities under 5, in transition metals' compounds, were typically 10% off (4 crystals), and static ones under 20 were 4% off (85, mostly measured at room temperature), but no tested crystal was molecular or hydrogen-bonded."}, "notes": ["Harmonic stretches of bonds to H lie several per cent above the real ones.", "Any group that turns in the real crystal, and would add to the static permittivity, is held here in one orientation.", "The indices and the reflectance, at normal incidence, hold well below the gap and above the vibrations, and the polarisability is by Clausius and Mossotti's relation. A single permittivity is a mean over directions, and the single index and the reflectance follow from the mean electronic permittivity. The principal indices are listed lowest first, and the birefringence is their spread.", "Tensors have x along a and y in the plane of a and b, and a Born tensor is that of the atom at its site's listed position, with a row for each direction of the field. An element's sites are numbered in the structure's order.", "The listed frequencies are harmonic, at Γ and transverse, with each degenerate set given once. Stability away from Γ wasn't calculated.", "The remaining notes are on the crystal's structure and ground state.", "r²SCAN+rVV10 puts Cu's and Ag's filled d levels too high, so such a compound's gap is typically 0.6 to 1.1 eV too narrow, and can close."], "values": {"static_permittivity": 4.62, "electronic_permittivity": 3.22, "ionic_permittivity": 1.4, "refractive_index": 1.79, "principal_refractive_indices": [1.679, 1.717, 1.972], "birefringence": 0.294, "reflectance_below_the_gap": 0.081, "electronic_polarisability_Å3_per_formula_unit": 14.0, "static_permittivity_tensor": [[5.27, -0.3, 0.49], [-0.3, 4.23, 0.42], [0.49, 0.42, 4.35]], "electronic_permittivity_tensor": [[3.78, -0.26, -0.21], [-0.26, 2.9, 0.01], [-0.21, 0.01, 2.98]], "born_charges_e": [{"site": "Ag", "mean": 0.99, "tensor": [[1.18, -0.2, -0.01], [-0.19, 0.89, 0.1], [-0.11, 0.16, 0.9]]}, {"site": "C1", "mean": 0.75, "tensor": [[2.17, -0.47, -1.08], [-0.73, 0.04, 0.36], [-0.44, 0.12, 0.04]]}, {"site": "C2", "mean": 0.05, "tensor": [[0.06, -0.12, -0.05], [-0.04, -0.05, 0.01], [-0.01, 0.04, 0.14]]}, {"site": "C3", "mean": 0.37, "tensor": [[0.67, 0.22, -0.13], [0.07, 0.2, 0.02], [-0.29, 0.01, 0.25]]}, {"site": "N1", "mean": -0.83, "tensor": [[-0.94, 0.08, 0.02], [0.01, -0.78, -0.02], [0.17, -0.14, -0.76]]}, {"site": "N2", "mean": -1.08, "tensor": [[-1.99, 0.21, 0.63], [0.48, -0.66, -0.14], [0.23, -0.01, -0.6]]}, {"site": "H1", "mean": 0.31, "tensor": [[0.25, -0.01, 0.08], [0, 0.23, 0], [0.21, -0.04, 0.45]]}, {"site": "H2", "mean": 0.33, "tensor": [[0.33, -0.09, 0.08], [-0.02, 0.35, -0.17], [-0.03, -0.04, 0.3]]}, {"site": "H3", "mean": -0.02, "tensor": [[-0.23, -0.01, 0.06], [-0.03, 0.06, 0.06], [0.02, 0.06, 0.11]]}, {"site": "H4", "mean": -0.07, "tensor": [[-0.07, 0.03, 0.17], [0.04, -0.03, -0.2], [0.13, -0.14, -0.12]]}, {"site": "H5", "mean": -0.03, "tensor": [[0.1, 0.08, 0.06], [0.08, -0.04, -0.06], [0.07, -0.07, -0.14]]}, {"site": "H6", "mean": 0.02, "tensor": [[-0.04, -0.01, -0.06], [0.04, 0.13, 0.13], [-0.01, 0.07, -0.02]]}, {"site": "S", "mean": -0.79, "tensor": [[-1.48, 0.28, 0.24], [0.28, -0.34, -0.08], [0.07, -0.02, -0.55]]}], "infrared_active_frequencies_cm-1": [50, 69, 112, 128, 134, 148, 154, 180, 195, 269, 316, 451, 463, 465, 583, 748, 783, 918, 948, 1028, 1102, 1153, 1222, 1325, 1357, 1407, 1463, 1481, 1621, 2131, 2977, 2991, 3038, 3105, 3417, 3492], "permittivity_that_each_adds": [0.51, 0.18, 0.03, 0.08, 0.2, 0.06, 0.05, 0.1, 0.05, 0.01, 0.02, 0.0, 0.01, 0.01, 0.02, 0.0, 0.0, 0.0, 0.0, 0.02, 0.0, 0.0, 0.0, 0.0, 0.0, 0.0, 0.0, 0.0, 0.0, 0.02, 0.0, 0.0, 0.0, 0.0, 0.0, 0.0], "other_optical_frequencies_cm-1": [26, 43, 58, 90, 103, 126, 132, 161, 180, 190, 208, 279, 361, 456, 466, 513, 599, 785, 826, 903, 1020, 1049, 1093, 1172, 1233, 1314, 1348, 1399, 1411, 1442, 1481, 1618, 2138, 2977, 2981, 3017, 3104, 3418, 3490], "highest_polar_longitudinal_frequency_cm-1": 3497}, "structure": {"cell": {"a": 5.909, "b": 6.994, "c": 7.371, "alpha": 73.72, "beta": 70.31, "gamma": 81.85}, "sites": [["Ag", "2i", 0.0287, 0.1491, 0.1051], ["C", "2i", 0.3915, 0.7541, 0.1337], ["C", "2i", 0.4621, 0.0629, 0.4116], ["C", "2i", 0.4997, 0.7169, 0.6337], ["N", "2i", 0.2424, 0.6766, 0.6912], ["N", "2i", 0.3988, 0.2592, 0.9345], ["H", "2i", 0.1904, 0.7002, 0.5679], ["H", "2i", 0.2215, 0.5295, 0.7613], ["H", "2i", 0.2708, 0.0466, 0.4383], ["H", "2i", 0.3956, 0.3421, 0.4953], ["H", "2i", 0.4381, 0.9907, 0.7216], ["H", "2i", 0.4358, 0.3632, 0.242], ["S", "2i", 0.0977, 0.7668, 0.2354]], "relaxed_in": "r²SCAN+rVV10", "starting_structure": "a measured one from the Crystallography Open Database"}, "ground_state": {"method": "r²SCAN+rVV10", "program": "dft", "energy_above_hull_meV_per_atom": 168, "magnetic_order": "none"}, "notes_on_the_results": {"notes": ["Light that passes straight through the layers has indices of 1.702 and 1.961, which differ by 0.258.", "For a field straight across the layers the static permittivity is 4.03. Of the 1.40 that the ions add to the mean permittivity, 0.51 comes from the vibration at 50 cm⁻¹ (kinetic energy 43% Ag, 26% C and 21% N), 0.20 from that at 134 cm⁻¹ (29% C, 29% N, 24% S and 14% Ag) and 0.18 from that at 69 cm⁻¹ (35% Ag, 34% C and 21% N). The polar vibrations' mean frequency, weighted by what each adds and taken over inverse squares, is 72 cm⁻¹.", "The lowest optical vibration's kinetic energy is 86% Ag and 11% S, and the highest one's 92% H.", "The structure's symmetry forbids piezoelectricity.", "The remaining notes are on the crystal's structure and ground state.", "Its volume ends 6% smaller than in the measured structure from which it began. The calculation leaves out thermal and zero-point expansion."]}, "run_times": {"this_property": ["r²SCAN+rVV10 finite-difference Γ-point phonons with their ground state (26 atoms, 36 k-points): 7.4 min on 16 vCPUs (Intel Xeon).", "r²SCAN DFPT permittivity and Born charges with their ground state (26 atoms, 36 k-points, further k-points of its own for the field's response): 9 s on 16 vCPUs (AMD EPYC).", "Together these used 2.0 vCPU-hours."]}}